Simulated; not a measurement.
{"material": "amorphous Al₆₉Zr₁₇Mg₁₄ oxide", "family": "silicate glasses and oxynitrides", "design": {"base": "Al", "second": "Mg", "second_percent": 14, "third": "Zr", "third_percent": 17, "fourth": null, "fourth_percent": 0, "nitrogen": 0}, "nominal_atomic_percent": {"Al": 27.44, "Mg": 5.57, "O": 60.24, "Zr": 6.76}, "method": "One cell of this glass, which learned potentials quenched from the melt and DFT then relaxed. One cell's values scatter about the glass's. Springs kept the hot anions from pairing. So fast a quench leaves more disorder than a real glass has, and the composition may really crystallise or unmix. VASP then calculated the cells in r²SCAN+rVV10 at one k-point, without spin. A cell counts as relaxed if no force is over 0.15 eV/Å. A learned potential proposes how the ions follow a strain or a field, and directions in which it slides are pinned. That can leave one cell's modulus a fifth too high. The moduli are Voigt's averages, an upper bound. Neighbours are counted within 1.32 times the cation's usual distance to its three nearest anions, and their means are over the cations. The mean bond length averages each kind of bond's median. The formation energy is from the elements' crystals and molecules, whose runs had their own cutoff and k-meshes, with no correction. The electrons' responses are plain r²SCAN's. The spectrum is of independent electrons on a finer mesh, with the empty bands raised by HSE06's shift. Tauc's line is fitted where α is 30,000 to 200,000 per cm, and no gap is given where it ends well below the cells' lowest transitions. The index is at 633 nm, from ε∞ in a finite field, with that spectrum's dispersion.", "check_against_measurements": {"summary": "Against measurements on dense films and bulk glasses of oxides and oxynitrides, this method's mean error, and its root-mean-square error in a change, were: density 1% low and 5% (45 cases); Young's modulus 18% low and 21% (29 cases); index 1% high and 3% (34 cases); dielectric constant κ 3% low and 37% (76 cases); Tauc gap 13% low and 23% (31 cases, and 1 with no value). Over amorphous materials of all sorts, they were 1% high and 2% for 50 bond lengths, and 1% high and 13% for 53 coordination numbers. No formation energy or thermal conductivity was compared.", "properties": {"density": {"bar": "met", "least_change_taken_as_resolved": "12%"}, "Young's modulus": {"bar": "missed, with an error in a change of 21% (23% among films), against a bar of 11% and 64% for predicting no change", "least_change_taken_as_resolved": "26%"}, "refractive index": {"bar": "missed, with an error in a change of 4.1% among films, against a bar of 3.5% and 19% for predicting no change", "least_change_taken_as_resolved": "7%"}, "dielectric constant κ": {"bar": "missed, with an error in a change of 37% (45% among films), against a bar of 15% and 90% for predicting no change", "least_change_taken_as_resolved": "57%"}, "Tauc gap": {"bar": "missed, with an error in a change of 23%, against a bar of 9% and 39% for predicting no change", "least_change_taken_as_resolved": "26%"}, "mean bond length": {"bar": "missed, with an error in a change of 2.7% among films, against a bar of 2% and 22% for predicting no change", "least_change_taken_as_resolved": "4%"}, "mean coordination number": {"bar": "missed, with an error in a change of 13% (15% among films), against a bar of 10% and 69% for predicting no change", "least_change_taken_as_resolved": "17%"}}}, "atoms_in_the_cell": {"Al": 28, "Mg": 6, "O": 60, "Zr": 6}, "density_g_per_cm3": 3.481, "youngs_modulus_gpa": 132.244, "mean_coordination": 4.725, "mean_bond_length_angstrom": 1.892, "formation_energy_ev_per_atom": -3.243, "bulk_modulus_gpa": 103.621, "shear_modulus_gpa": 51.365, "failures": [], "structure_from_the_learned_potential": {"cubic_cell_side_angstrom": 10.481, "positions_angstrom": {"Al": [[3.258, 1.035, 9.444], [4.872, 2.99, 10.177], [9.628, 2.041, 0.383], [8.434, 4.92, 1.44], [8.423, 7.274, 6.814], [7.191, 1.703, 5.422], [3.738, 1.498, 1.96], [7.0, 1.925, 2.064], [5.638, 6.025, 2.191], [6.978, 9.863, 0.399], [1.749, 3.581, 0.698], [3.897, 8.991, 10.47], [4.234, 8.028, 4.483], [9.707, 2.32, 5.532], [0.785, 7.541, 8.121], [5.237, 3.409, 3.891], [0.317, 4.84, 3.36], [9.116, 9.699, 4.783], [0.213, 6.064, 0.527], [0.485, 2.218, 8.41], [9.014, 8.163, 9.496], [8.66, 0.426, 8.254], [4.257, 0.206, 4.877], [9.045, 8.228, 2.038], [6.976, 7.985, 4.708], [2.567, 7.101, 2.058], [3.471, 5.861, 10.289], [4.386, 5.181, 6.298]], "Mg": [[3.953, 2.504, 6.648], [1.975, 2.518, 3.872], [0.955, 7.83, 4.142], [7.682, 4.729, 4.596], [8.961, 3.969, 8.811], [5.833, 9.52, 2.705]], "O": [[1.85, 5.222, 10.443], [2.912, 4.186, 6.553], [5.353, 1.142, 5.969], [4.014, 9.911, 8.843], [1.15, 3.645, 2.328], [5.69, 7.407, 3.313], [5.055, 6.007, 7.673], [7.455, 6.451, 5.543], [10.418, 1.292, 6.846], [8.304, 2.846, 1.287], [6.554, 2.196, 3.776], [3.381, 9.311, 5.76], [1.831, 8.907, 7.803], [2.406, 8.352, 0.826], [5.619, 9.234, 4.722], [2.018, 1.306, 8.234], [5.222, 3.824, 5.603], [7.548, 0.844, 6.979], [2.789, 1.284, 5.439], [6.806, 5.687, 0.881], [8.807, 0.943, 4.676], [9.533, 9.403, 8.385], [4.413, 0.294, 3.122], [6.121, 4.752, 3.256], [4.665, 4.671, 9.907], [5.481, 9.037, 0.766], [0.701, 2.621, 10.194], [8.148, 8.796, 5.953], [3.773, 2.91, 3.155], [5.512, 2.178, 1.113], [0.483, 3.39, 4.89], [9.198, 6.622, 1.458], [0.785, 5.955, 4.702], [9.579, 4.717, 0.044], [4.052, 7.372, 9.575], [8.323, 8.757, 0.496], [0.102, 3.825, 7.725], [10.098, 6.754, 7.037], [3.977, 6.74, 5.608], [1.972, 1.052, 2.598], [7.1, 4.201, 8.78], [5.665, 8.66, 7.357], [0.12, 8.824, 2.604], [1.061, 6.232, 2.179], [8.165, 8.674, 3.506], [2.806, 8.021, 3.49], [0.34, 9.415, 5.222], [7.219, 0.228, 1.884], [7.151, 0.063, 9.302], [4.671, 1.95, 8.7], [9.21, 1.902, 9.08], [7.89, 7.139, 8.55], [9.035, 4.729, 3.145], [3.22, 0.195, 0.543], [0.102, 7.355, 9.748], [8.189, 3.19, 5.752], [3.96, 6.137, 1.551], [2.104, 6.413, 7.722], [3.203, 2.609, 0.322], [10.169, 0.435, 0.779]], "Zr": [[6.345, 5.833, 9.219], [1.267, 10.099, 1.535], [5.774, 0.062, 7.773], [1.577, 10.417, 6.494], [3.815, 7.867, 7.509], [1.099, 5.063, 6.487]]}}, "structure_relaxed_by_dft": {"cubic_cell_side_angstrom": 10.473, "positions_angstrom": {"Al": [[3.255, 1.036, 9.442], [4.878, 2.988, 10.174], [9.621, 2.062, 0.386], [8.421, 4.91, 1.442], [8.417, 7.272, 6.808], [7.183, 1.71, 5.421], [3.734, 1.493, 1.958], [6.994, 1.923, 2.07], [5.626, 6.029, 2.182], [6.981, 9.859, 0.399], [1.754, 3.57, 0.701], [3.897, 8.985, 10.462], [4.231, 8.021, 4.474], [9.697, 2.32, 5.526], [0.798, 7.526, 8.117], [5.229, 3.41, 3.885], [0.314, 4.831, 3.358], [9.111, 9.698, 4.77], [0.206, 6.048, 0.524], [0.485, 2.217, 8.405], [9.01, 8.158, 9.488], [8.665, 0.439, 8.24], [4.258, 0.204, 4.87], [9.039, 8.22, 2.034], [6.97, 7.983, 4.706], [2.548, 7.096, 2.048], [3.463, 5.859, 10.269], [4.385, 5.177, 6.296]], "Mg": [[3.943, 2.502, 6.637], [1.969, 2.512, 3.866], [0.957, 7.829, 4.154], [7.668, 4.726, 4.592], [8.949, 3.971, 8.789], [5.831, 9.511, 2.703]], "O": [[1.847, 5.21, 10.435], [2.914, 4.181, 6.543], [5.347, 1.146, 5.967], [4.003, 9.903, 8.836], [1.144, 3.635, 2.328], [5.683, 7.404, 3.311], [5.045, 5.997, 7.674], [7.448, 6.447, 5.54], [10.395, 1.289, 6.848], [8.288, 2.851, 1.294], [6.545, 2.197, 3.777], [3.379, 9.305, 5.755], [1.838, 8.891, 7.798], [2.399, 8.341, 0.81], [5.617, 9.234, 4.723], [2.016, 1.302, 8.227], [5.224, 3.821, 5.596], [7.546, 0.845, 6.969], [2.785, 1.28, 5.429], [6.794, 5.686, 0.875], [8.804, 0.951, 4.662], [9.535, 9.407, 8.393], [4.411, 0.29, 3.116], [6.109, 4.75, 3.244], [4.656, 4.666, 9.901], [5.482, 9.033, 0.764], [0.714, 2.61, 10.181], [8.154, 8.79, 5.944], [3.765, 2.908, 3.152], [5.506, 2.171, 1.122], [0.481, 3.388, 4.885], [9.184, 6.612, 1.458], [0.793, 5.948, 4.694], [9.568, 4.694, 0.044], [4.06, 7.368, 9.568], [8.317, 8.746, 0.493], [0.102, 3.821, 7.713], [10.097, 6.752, 7.028], [3.984, 6.735, 5.604], [1.964, 1.048, 2.59], [7.08, 4.173, 8.783], [5.675, 8.656, 7.366], [0.126, 8.81, 2.601], [1.053, 6.215, 2.172], [8.16, 8.668, 3.501], [2.802, 8.012, 3.483], [0.341, 9.416, 5.219], [7.215, 0.227, 1.887], [7.151, 0.075, 9.294], [4.672, 1.945, 8.7], [9.202, 1.913, 9.075], [7.89, 7.128, 8.542], [9.021, 4.722, 3.147], [3.227, 0.19, 0.549], [0.1, 7.338, 9.736], [8.183, 3.194, 5.752], [3.953, 6.145, 1.54], [2.114, 6.398, 7.722], [3.206, 2.597, 0.325], [10.133, 0.447, 0.797]], "Zr": [[6.34, 5.821, 9.216], [1.257, 10.096, 1.518], [5.771, 0.078, 7.771], [1.58, 10.407, 6.497], [3.824, 7.863, 7.504], [1.102, 5.058, 6.481]]}}, "run_times": ["melt and quench on the learned potential PET-MAD-S 1.6 (with VASP's single points, to correct its pressure), 6 runs (100 to 103 atoms): 2,466 to 7,815 s each on 4 vCPUs (AMD EPYC, Intel Xeon).", "r²SCAN+rVV10 relaxation in VASP, 6 runs (100 to 103 atoms): 227 to 429 s each on 16 vCPUs (AMD EPYC).", "r²SCAN response to a field in VASP, 4 runs (101 to 103 atoms): 1,350 to 1,938 s each on 16 vCPUs (AMD EPYC).", "r²SCAN+rVV10 force constants in VASP, 4 runs (101 to 103 atoms): 425 to 646 s each on 16 vCPUs (AMD EPYC, Intel Xeon).", "r²SCAN+rVV10 elastic constants in VASP, 6 runs (100 to 103 atoms): 569 to 1,591 s each on 16 vCPUs (AMD EPYC).", "HSE06 levels in VASP, 4 runs (101 to 103 atoms): 161 to 331 s each on 16 vCPUs (AMD EPYC, Intel Xeon).", "r²SCAN optical spectrum in VASP, 4 runs (101 to 103 atoms): 376 to 798 s each on 16 vCPUs (AMD EPYC, Intel Xeon)."]}